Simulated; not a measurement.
{"formula": "Na3I2Br", "space_group": "Immm", "property": "electric field gradients and quadrupole couplings", "method": {"name": "r²SCAN+rVV10", "program": "dft", "known_error": "In our tests on 74 crystals, 83 quadrupole couplings of various elements lay typically 10% from the measured ones, and within 25% four times in five, though small ones can be far off."}, "notes": ["The gradients are for atoms at rest. Vzz is the tensor's principal value of largest size. A coupling is the size of eQVzz/h, for the isotope's tabulated quadrupole moment Q (Stone, IAEA, INDC(NDS)-0833, 2021). A site's number counts its element's sites in the structure's order.", "Spin–orbit coupling is left out, which can move the gradients at and beside I. In our tests it moved some heavy elements' by next to nothing, and Bi's in Bi₂Se₃ by over half.", "The remaining notes are on the crystal's structure and ground state.", "The gap of a halide in r²SCAN+rVV10 is typically 25 to 35% too narrow, by our tests.", "With spin–orbit coupling a gap in r²SCAN+rVV10 is usually too narrow, so it needn't be nearer the real one than the gap without."], "structure": {"cell": {"a": 4.403, "b": 6.257, "c": 13.24}, "sites": [["Na", "2a", 0, 0, 0], ["Na", "4i", 0, 0, 0.347], ["I", "4j", 0.5, 0, 0.1685], ["Br", "2d", 0.5, 0, 0.5]], "relaxed_in": "r²SCAN+rVV10", "starting_structure": "a calculated one from the Alexandria database"}, "values": {"sites": {"Na1": {"Vzz_1e21_V_per_m2": 0.36, "asymmetry": 0.21, "isotope": "23Na", "quadrupole_coupling_size_MHz": 0.896, "highest_NQR_line_MHz": 0.451}, "Na2": {"Vzz_1e21_V_per_m2": -0.129, "asymmetry": 0.64, "isotope": "23Na", "quadrupole_coupling_size_MHz": 0.324, "highest_NQR_line_MHz": 0.173}, "I": {"Vzz_1e21_V_per_m2": -1.95, "asymmetry": 0.56, "isotope": "127I", "quadrupole_coupling_size_MHz": 32.5, "highest_NQR_line_MHz": 9.25}, "Br": {"Vzz_1e21_V_per_m2": 2.23, "asymmetry": 0.42, "Vzz_axis": "along a", "isotope": "79Br", "quadrupole_coupling_size_MHz": 16.6, "highest_NQR_line_MHz": 8.56}}}, "ground_state": {"method": "r²SCAN+rVV10", "program": "dft", "energy_above_hull_meV_per_atom": 11, "magnetic_order": "none"}, "notes_on_the_results": {"notes": ["By Löwdin's projections, Br's p orbital along the axis of Vzz holds 1.91 electrons, and the two across it 1.92 each on average. These counts move charge from anions to cations, so they compare only between sites with like neighbours, and to about 0.03 electron. In our tests an imbalance of under 0.2 electron followed the gradient poorly."]}, "run_times": {"this_property": ["r²SCAN+rVV10 single point with electric field gradients (6 atoms, 192 k-points): 15 s on 4 vCPUs (Intel Xeon).", "r²SCAN+rVV10 single point (6 atoms, 192 k-points): 19 s on 4 vCPUs (Intel Xeon).", "Together these used 2.3 vCPU-minutes."]}}